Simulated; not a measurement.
{"formula": "CaGaAlSe4", "space_group": "P4/nbm", "property": "dielectric response", "method": {"name": "r²SCAN perturbation theory for the field, and r²SCAN+rVV10 finite displacements for the vibrations, at 0 K", "program": "dft", "known_error": "In our tests against measurements, in r²SCAN, electronic permittivities of main-group and closed-shell compounds were typically 4% too high (65 crystals), and static ones under 20 were 4% off (85, mostly measured at room temperature)."}, "notes": ["The indices and the reflectance, at normal incidence, hold well below the gap and above the vibrations, and the polarisability is by Clausius and Mossotti's relation. A single permittivity is a mean over directions, and the single index and the reflectance follow from the mean electronic permittivity. The principal indices are listed lowest first, and the birefringence is their spread.", "Tensors have x along a and y in the plane of a and b, and a Born tensor is that of the atom at its site's listed position, with a row for each direction of the field.", "The listed frequencies are harmonic, at Γ and transverse, with each degenerate set given once. Stability away from Γ wasn't calculated.", "The remaining notes are on the crystal's structure and ground state.", "The gap in r²SCAN+rVV10 is typically 20 to 30% too narrow, by our tests."], "values": {"static_permittivity": 11.0, "electronic_permittivity": 5.8, "ionic_permittivity": 5.19, "refractive_index": 2.41, "principal_refractive_indices": [2.336, 2.336, 2.545], "birefringence": 0.208, "reflectance_below_the_gap": 0.171, "electronic_polarisability_Å3_per_formula_unit": 25.4, "static_permittivity_tensor": [[10.9, 0, 0], [0, 10.9, 0], [0, 0, 11.3]], "electronic_permittivity_tensor": [[5.46, 0, 0], [0, 5.46, 0], [0, 0, 6.48]], "born_charges_e": [{"site": "Ca", "mean": 2.56, "tensor": [[2.95, 0, 0], [0, 2.95, 0], [0, 0, 1.76]]}, {"site": "Ga", "mean": 2.36, "tensor": [[2.18, 0, 0], [0, 2.18, 0], [0, 0, 2.71]]}, {"site": "Al", "mean": 2.75, "tensor": [[2.1, 0, 0], [0, 2.1, 0], [0, 0, 4.04]]}, {"site": "Se", "mean": -1.91, "tensor": [[-1.81, 0.25, -0.13], [0.25, -1.81, 0.13], [-0.12, 0.12, -2.13]]}], "infrared_active_frequencies_cm-1": [93, 107, 114, 145, 170, 232, 254, 326, 395], "permittivity_that_each_adds": [0.31, 0.49, 0.41, 2.27, 0.04, 0.05, 0.83, 0.55, 0.23], "other_optical_frequencies_cm-1": [65, 72, 81, 82, 100, 105, 106, 113, 124, 143, 168, 175, 192, 214, 215, 241, 256, 355, 380], "highest_polar_longitudinal_frequency_cm-1": 421}, "structure": {"origin_choice": 2, "cell": {"a": 7.474, "c": 6.202}, "sites": [["Ca", "2a", 0.25, 0.25, 0], ["Ga", "2c", 0.75, 0.25, 0], ["Al", "2d", 0.75, 0.25, 0.5], ["Se", "8m", 0.0757, 0.9243, 0.249]], "relaxed_in": "r²SCAN+rVV10", "starting_structure": "a calculated one, made by putting other elements into a structure from the Materials Project or the Crystallography Open Database and relaxing it with the learned potential PET-OMat"}, "ground_state": {"method": "r²SCAN+rVV10", "program": "dft", "energy_above_hull_meV_per_atom": 13, "magnetic_order": "none"}, "notes_on_the_results": {"notes": ["Of the 5.19 that the ions add to the mean permittivity, 2.27 comes from the vibration at 145 cm⁻¹ (kinetic energy 57% Ca and 42% Se), 0.83 from that at 254 cm⁻¹ (59% Ga and 30% Se) and 0.55 from that at 326 cm⁻¹ (73% Al and 22% Se). The lowest vibration that adds 0.1 or more is at 93 cm⁻¹ (67% Se and 22% Ga), and adds 0.31. The polar vibrations' mean frequency, weighted by what each adds and taken over inverse squares, is 147 cm⁻¹.", "The lowest optical vibration's kinetic energy is 100% Se, and the highest one's 80% Al.", "The structure's symmetry forbids piezoelectricity."]}, "run_times": {"this_property": ["r²SCAN+rVV10 finite-difference Γ-point phonons with their ground state (14 atoms, 48 k-points): 76 s on 16 vCPUs (Intel Xeon).", "r²SCAN DFPT permittivity and Born charges with their ground state (14 atoms, 48 k-points, further k-points of its own for the field's response): 34 s on 16 vCPUs (AMD EPYC).", "Together these used 29 vCPU-minutes."]}}